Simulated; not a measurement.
{"formula": "CuBSeS", "space_group": "Cc", "property": "lattice thermal conductivity", "of": {"temperature_K": 300}, "method": {"name": "the phonons' Boltzmann equation with three-phonon, four-phonon and isotope scattering, and wave-like tunnelling between branches, on forces from r²SCAN", "program": "The DFT code, phono3py 4.13 and FourPhonon 1.3, with our own scripts for the force constants", "known_error": "In our test of r²SCAN near 300 K on 44 crystals that are bonded in three dimensions, it lay typically 13% above single crystals' measured values and 50% above polycrystals', and one in ten was off by a factor of 2."}, "notes": ["Se and S are ordered here on sites with like surroundings, over which a real sample may mix them at random. The conductivity is the ordered model's. Scattering by disorder is left out, so the disordered alloy's may be several times lower, above all where it mixes unlike masses.", "The conductivity is a mean over directions, for the perfect lattice as it is at 0 K, whether or not that survives to this temperature.", "The force constants were fitted to the forces in 178 randomly displaced supercells, with Born charges found by perturbation theory with r²SCAN.", "The strongest bonds set the cubic forces' share, which says little of a loosely held atom.", "The carriers' medians are weighted by the heat that each mode carries, and that of the free path needn't be the product of the other two. These medians follow whichever modes still carry the heat, so more scattering can raise them.", "Branches are counted from the lowest at each wavevector.", "The phonons' mesh has 1,782 wavevectors, and a listed mode's share of the heat is that of all its equivalent wavevectors together. The modes nearest Γ also stand for the longer waves that the mesh misses, so their shares, and those of the lowest frequencies, depend on the mesh.", "Tunnelling between branches is in the conductivity, and is left out of the shares of the heat and of the medians.", "The grains' walls are taken to scatter every phonon. The values by axis within one grain have the bulk crystal's tunnelling.", "Wavevectors q are in the reciprocal axes of the conventional cell.", "The remaining notes are on the crystal's structure and ground state.", "r²SCAN puts Cu's and Ag's filled d levels too high, so such a compound's gap is typically 0.6 to 1.1 eV too narrow, and can close."], "values": {"conductivity_W_per_m_K": 8.0, "conductivity_by_axis_W_per_m_K": {"a": 8.0, "b": 7.0, "c": 8.8}, "isotopically_pure_conductivity_W_per_m_K": 8.1, "conductivity_in_100_nm_grains_W_per_m_K": 3.6, "conductivity_by_axis_within_one_100_nm_grain_W_per_m_K": {"a": 3.6, "b": 3.2, "c": 3.9}, "frequency_below_which_heat_is_carried_in_100_nm_grains_cm-1": {"50%": 66, "90%": 206}, "percent_of_heat_by_the_lowest_three_branches_in_100_nm_grains": 79, "lattice_thermal_diffusivity_mm2_per_s": 3.6, "isochoric_heat_capacity_MJ_per_m3_K": 2.2, "heat_carriers": {"median_free_path_nm": 140, "median_speed_km_per_s": 3.3, "median_lifetime_ps": 40, "percent_of_heat_capacity_that_carries_half_the_heat": 0.35}, "frequency_below_which_heat_is_carried_cm-1": {"50%": 46, "90%": 96}, "percent_of_heat_by_frequency_cm-1": {"0 to 20": 8, "20 to 40": 32, "40 to 60": 28, "60 to 80": 20, "80 to 100": 4, "100 to 120": 2, "120 to 140": 0, "140 to 160": 1, "160 to 180": 1, "180 to 200": 1, "over 200": 5}, "percent_of_heat_by_branch": {"1": 35, "2": 30, "3": 25, "4": 1, "5": 1, "6": 0, "7 to 24": 7}, "modes_that_carry_the_most_heat": [{"branch": 3, "at": "q = (0, 0, 1/11)", "equivalent_wavevectors": 2, "frequency_cm-1": 37, "speed_km_per_s": 5.4, "lifetime_ps": 160, "percent_of_heat": 4.5}, {"branch": 3, "at": "q = (1/9, 0, 0)", "equivalent_wavevectors": 2, "frequency_cm-1": 40, "speed_km_per_s": 6.1, "lifetime_ps": 80, "percent_of_heat": 2.8}, {"branch": 3, "at": "q = (1/9, 0, −1/11)", "equivalent_wavevectors": 2, "frequency_cm-1": 38, "speed_km_per_s": 6.4, "lifetime_ps": 73, "percent_of_heat": 2.6}, {"branch": 3, "at": "q = (1/9, 1/9, −1/11)", "equivalent_wavevectors": 4, "frequency_cm-1": 46, "speed_km_per_s": 5.8, "lifetime_ps": 46, "percent_of_heat": 2.2}, {"branch": 3, "at": "q = (1/9, 1/9, 0)", "equivalent_wavevectors": 4, "frequency_cm-1": 49, "speed_km_per_s": 5.7, "lifetime_ps": 44, "percent_of_heat": 2.2}, {"branch": 1, "at": "q = (1/9, 1/9, 0)", "equivalent_wavevectors": 4, "frequency_cm-1": 25, "speed_km_per_s": 3.5, "lifetime_ps": 110, "percent_of_heat": 2.0}, {"branch": 1, "at": "q = (1/9, 0, −1/11)", "equivalent_wavevectors": 2, "frequency_cm-1": 19, "speed_km_per_s": 3.2, "lifetime_ps": 220, "percent_of_heat": 2.0}, {"branch": 2, "at": "q = (0, 1/9, 0)", "equivalent_wavevectors": 2, "frequency_cm-1": 20, "speed_km_per_s": 3.8, "lifetime_ps": 160, "percent_of_heat": 1.9}], "heat_capacity_weighted_anharmonic_linewidth_percent_of_frequency": 1.6, "cubic_forces_at_classical_thermal_displacements_percent_of_harmonic": 16, "four_phonon_percent_of_heat_carrying_phonons_scattering": 6, "tunnelling_percent_of_conductivity": 2}, "structure": {"cell": {"a": 7.272, "b": 7.272, "c": 5.846, "beta": 127.08}, "sites": [["Cu", "4a", 0, 0.137, 0], ["B", "4a", 0.0228, 0.385, 0.5011], ["Se", "4a", 0.165, 0.1479, 0.7502], ["S", "4a", 0.1161, 0.4019, 0.2516]], "relaxed_in": "r²SCAN", "starting_structure": "a calculated one from the Open Quantum Materials Database"}, "ground_state": {"method": "r²SCAN", "program": "dft", "energy_above_hull_meV_per_atom": 35, "magnetic_order": "none"}, "notes_on_the_results": {"notes": ["The conductivity would be 6% higher without four-phonon scattering, and unchanged in the relaxation-time approximation.", "Our own correction for the longest sound waves, which phono3py's mesh samples poorly, gives 17% of the conductivity.", "Tunnelling isn't calculated again for the mean values without four-phonon scattering, with one isotope of each element and in grains, but is held at 0.13 W/(m K).", "By the fitted force constants, the lowest optical mode at Γ is 90 cm⁻¹, moving the atoms mostly along a, with 67% of its kinetic energy on Cu and 25% on Se; and the lowest mode of the waves that double the cell, at q = (1/2, 1/2, 1/2), is 72 cm⁻¹, with 47% of its kinetic energy on Cu and 45% on Se.", "A separate calculation of its harmonic spectrum, by frozen waves, found no imaginary mode at its own wavevectors."]}, "run_times": {"this_property": ["Drawing of randomly displaced supercells: 2 s on 4 vCPUs (Intel Xeon).", "r²SCAN single point, 64 runs (40 atoms): from 9 s (12 k-points) to 35 s (16 k-points) on 16 vCPUs (AMD EPYC), summing to 14 min.", "r²SCAN single point, 118 runs: from 12 s (24 atoms, 16 k-points) to 31 s (32 atoms, 18 k-points) on 4 vCPUs (AMD EPYC), summing to 41 min.", "r²SCAN DFPT permittivity and Born charges with their ground state (8 atoms, 120 k-points, further k-points of its own for the field's response): 25 s on 16 vCPUs (AMD EPYC).", "phono3py and FourPhonon, phonon Boltzmann transport with three-phonon scattering and randomly sampled four-phonon processes, after a fit of force constants to given forces (8 atoms, 1,782 three-phonon q-points): 5.7 min on 16 vCPUs (AMD EPYC).", "Together these used 8.1 vCPU-hours."]}}